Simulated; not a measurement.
{"formula": "AgMg2WO6", "space_group": "P1", "property": "magnetic ordering temperature, exchange couplings and magnons", "method": {"name": "r²SCAN fit to collinear orders' energies, with a classical Monte Carlo", "program": "The DFT code and UppASD 6.0.2", "known_error": "Our tests had too few crystals with such spins to give its error."}, "notes": ["The couplings are from the energies of collinear orders, with the relaxed crystal held. 40 runs were made, in cells of up to 40 atoms. The k-meshes have 40 to 96 points.", "The Curie–Weiss temperature is much rougher than an ordering temperature, and can have the wrong sign where couplings compete.", "A coupling's neighbours are the number of such pairs that an atom of its first site has, on average.", "With the same couplings, quantum spins S would have mean-field and Curie–Weiss temperatures (S + 1)/S times as large as these classical ones.", "The values leave out spin–orbit coupling.", "The remaining notes are on the crystal's structure and ground state.", "r²SCAN can choose the wrong magnetic order, or give one to a crystal that really has none."], "caution": "The crystal's structure or ground state is in some doubt; see the notes after the results.", "structure": {"cell": {"a": 5.146, "b": 5.293, "c": 5.548, "alpha": 62.98, "beta": 89.65, "gamma": 61.29}, "sites": [["Ag", "1a", 0, 0, 0], ["Mg", "1a", 0.28, 0.4323, 0.8562], ["Mg", "1a", 0.782, 0.4368, 0.3603], ["W", "1a", 0.4881, 0.0266, 0.4669], ["O", "1a", 0.0888, 0.2411, 0.1747], ["O", "1a", 0.2143, 0.2119, 0.6518], ["O", "1a", 0.4325, 0.4494, 0.1929], ["O", "1a", 0.5269, 0.6122, 0.6206], ["O", "1a", 0.664, 0.9146, 0.1799], ["O", "1a", 0.8561, 0.905, 0.6653]], "relaxed_in": "r²SCAN", "starting_structure": "a calculated one from the Materials Project"}, "values": {"curie_temperature_K": 31, "mean_field_temperature_K": 42, "curie_weiss_temperature_K": 42, "model_keeps_the_order": true, "magnon_bandwidth_meV": 36, "spin_wave_stiffness_meV_Å2": 82, "exchange_stiffness_pJ_per_m": 0.29, "mean_spins_with_what_they_induce_μB": {"Ag": 1.0}, "chief_couplings": [{"pair": "Ag–Ag", "distance_Å": 5.15, "neighbours": 2, "J_meV": 2.27}, {"pair": "Ag–Ag", "distance_Å": 5.29, "neighbours": 2, "J_meV": 0.08}, {"pair": "Ag–Ag", "distance_Å": 5.32, "neighbours": 2, "J_meV": 0.23}, {"pair": "Ag–Ag", "distance_Å": 5.55, "neighbours": 2, "J_meV": 1.34}, {"pair": "Ag–Ag", "distance_Å": 5.67, "neighbours": 2, "J_meV": 0.86}, {"pair": "Ag–Ag", "distance_Å": 5.73, "neighbours": 2, "J_meV": 0.63}, {"pair": "Ag–Ag", "distance_Å": 7.54, "neighbours": 2, "J_meV": 0.41}, {"pair": "Ag–Ag", "distance_Å": 7.59, "neighbours": 2, "J_meV": -0.2}, {"pair": "Ag–Ag", "distance_Å": 8.98, "neighbours": 2, "J_meV": -0.18}]}, "ground_state": {"method": "r²SCAN", "program": "dft", "energy_above_hull_meV_per_atom": 96, "magnetic_order": "ferromagnetic"}, "notes_on_the_results": {"notes": ["They are fitted to E = −Σ J e·e over pairs of unit vectors, so a positive J favours parallel spins. There are 16 couplings, out to 9.3 Å, which take in those of longer bonds. Of the couplings, 7 are too small to tell from none, and taken as none. The fit misses the energies by 0.10 meV per spin, where those energies span 9.2 meV per spin. With only 7 of the couplings it misses by 0.23, so the others may be standing in for something else, and the results are rough. Divalent silver is like divalent copper, for which KCuF₃ came out over four times too warm, and it has hardly been tested here.", "All of one atom's couplings add up to: Ag +10.9 meV.", "In the model this order is stable against every small turn, so no spiral, canting or other order lies lower.", "The magnons are from linear spin-wave theory without anisotropy. Their stiffness is the geometric mean of three principal values that run from 30 to 180 meV Å².", "The remaining notes are on the crystal's structure and ground state.", "Learned potentials relaxed some other structures of this formula and put them higher, and DFT didn't calculate them, so one may still be lower.", "Without a U, the gap in r²SCAN of a compound with moments on an open d shell can be several times too narrow."]}, "run_times": {"this_property": ["r²SCAN single point, 40 runs (spin-polarised): from 15 s (20 atoms, 80 k-points) to 58 s (40 atoms, 56 k-points) on 16 vCPUs (AMD EPYC), summing to 23 min.", "UppASD, classical Heisenberg Monte Carlo temperature scan with the model's ground state and spin waves (1 spin and 9 couplings per cell, supercells of some thousands of spins): 33 s on 16 vCPUs (AMD EPYC).", "Together these used 6.4 vCPU-hours."]}}